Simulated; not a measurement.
{"formula": "Sr4AgGa3", "space_group": "Pmm2", "property": "electric field gradients and quadrupole couplings", "method": {"name": "r²SCAN", "program": "dft", "known_error": "In our tests on 74 crystals, 83 quadrupole couplings of various elements lay typically 10% from the measured ones, and within 25% four times in five, though small ones can be far off."}, "notes": ["The gradients are for atoms at rest. Vzz is the tensor's principal value of largest size. A coupling is the size of eQVzz/h, for the isotope's tabulated quadrupole moment Q (Stone, IAEA, INDC(NDS)-0833, 2021). A site's number counts its element's sites in the structure's order."], "caution": "Some of these results are doubtful; see the notes after them.", "values": {"sites": {"Sr1": {"Vzz_1e21_V_per_m2": 3.06, "asymmetry": 0.24, "isotope": "87Sr", "quadrupole_coupling_size_MHz": 22.5, "highest_NQR_line_MHz": 3.74}, "Sr2": {"Vzz_1e21_V_per_m2": 1.83, "asymmetry": 0.61, "isotope": "87Sr", "quadrupole_coupling_size_MHz": 13.5, "highest_NQR_line_MHz": 2.18}, "Sr3": {"Vzz_1e21_V_per_m2": 1.88, "asymmetry": 0.63, "isotope": "87Sr", "quadrupole_coupling_size_MHz": 13.9, "highest_NQR_line_MHz": 2.24}, "Sr4": {"Vzz_1e21_V_per_m2": 4.72, "asymmetry": 0.39, "isotope": "87Sr", "quadrupole_coupling_size_MHz": 34.8, "highest_NQR_line_MHz": 5.73}, "Ag": {"Vzz_1e21_V_per_m2": -9.79, "asymmetry": 0.4}, "Ga1": {"Vzz_1e21_V_per_m2": -2.03, "asymmetry": 0.92, "Vzz_axis": "along a", "isotope": "69Ga", "quadrupole_coupling_size_MHz": 8.39, "highest_NQR_line_MHz": 4.75}, "Ga2": {"Vzz_1e21_V_per_m2": 1.09, "asymmetry": 0.94, "Vzz_axis": "along c", "isotope": "69Ga", "quadrupole_coupling_size_MHz": 4.5, "highest_NQR_line_MHz": 2.56}, "Ga3": {"Vzz_1e21_V_per_m2": 2.54, "asymmetry": 0.63, "Vzz_axis": "along c", "isotope": "69Ga", "quadrupole_coupling_size_MHz": 10.5, "highest_NQR_line_MHz": 5.59}}}, "structure": {"cell": {"a": 4.503, "b": 4.836, "c": 11.53}, "sites": [["Sr", "1a", 0, 0, 0], ["Sr", "1b", 0, 0.5, 0.494], ["Sr", "1c", 0.5, 0, 0.28], ["Sr", "1d", 0.5, 0.5, 0.7825], ["Ag", "1a", 0, 0, 0.6968], ["Ga", "1b", 0, 0.5, 0.1985], ["Ga", "1c", 0.5, 0, 0.581], ["Ga", "1d", 0.5, 0.5, 0.0793]], "relaxed_in": "r²SCAN", "starting_structure": "a calculated one from the Alexandria database"}, "ground_state": {"method": "r²SCAN", "program": "dft", "energy_above_hull_meV_per_atom": 49, "magnetic_order": "none"}, "notes_on_the_results": {"notes": ["At Ga2, a coarser mesh of k-points changes the gradient by 6%.", "By Löwdin's projections, Ga1's p orbital along the axis of Vzz holds 0.74 electrons, and the two across it 0.82 each on average; Ga2's p orbital along the axis of Vzz holds 0.89 electrons, and the two across it 0.87 each on average; Ga3's p orbital along the axis of Vzz holds 0.80 electrons, and the two across it 0.80 each on average. These counts move charge from anions to cations, so they compare only between sites with like neighbours, and to about 0.03 electron. In our tests an imbalance of under 0.2 electron followed the gradient poorly.", "At Sr1, Sr2, Sr3, Sr4 and Ag, a coarser mesh of k-points may change the gradient by up to a quarter, or by 0.04 × 10²¹ V/m² where it is small.", "Where the asymmetry is near 1, Vzz's sign and axis say little."]}, "run_times": {"this_property": ["r²SCAN single point with electric field gradients, 2 runs (8 atoms): 21 s (720 k-points) and 34 s (1,560 k-points) on 16 vCPUs (AMD EPYC).", "r²SCAN single point (8 atoms, 336 k-points): 43 s on 4 vCPUs (AMD EPYC).", "Together these used 18 vCPU-minutes."]}}